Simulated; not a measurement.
{"formula": "Cs2TlRhBr6", "space_group": "Fm-3m", "property": "relaxed structure and formation energy", "method": {"name": "r²SCAN+rVV10", "program": "our DFT code"}, "notes": ["A learned potential took the relaxation's first steps, and DFT finished it. No distortion of lower symmetry was looked for, except any that an order of spins or orbitals brings, so the crystal may be unstable against one.", "The values with spin–orbit coupling rest on a further run, with no atom moved. All the others leave it out. In our tests on six compounds, our DFT code and VASP differed by 0.01 eV per atom on average in the coupling's effect on the formation energy.", "The hull is built from a list of measured and predicted phases of these elements, in the same method. Most of those were relaxed by a learned potential and then loosely by DFT, which in a few left the potential's cell as it was.", "In our tests the cohesive energies of 22 transition metals missed by 0.4 eV per atom on average, and a compound carries its elements' errors in proportion.", "Without spin–orbit coupling, which lowers free atoms of Tl, Pb, Bi and Po, the cohesive energy is too high.", "The formation energy is relative to bcc Cs, hcp Tl, fcc Rh and solid Br₂.", "Our list of phases has no other structure of this formula, so none was compared.", "In our tests on compounds of Rh, Ir, Pd, Pt or Au with oxygen or a halogen, the gap in r²SCAN+rVV10 was typically 30 to 50% narrower than HSE06's, which may itself be too wide.", "With spin–orbit coupling a gap in r²SCAN+rVV10 is usually too narrow, so it needn't be nearer the real one than the gap without."], "values": {"formation_energy_eV_per_atom": -1.261, "energy_above_hull_meV_per_atom": 13, "cohesive_energy_eV_per_atom": 3.12, "band_gap_eV": 1.59, "gap_is_direct": false, "least_direct_gap_eV": 1.61, "density_g_per_cm3": 5.17, "volume_Å3_per_atom": 33.8, "magnetic_order": "none", "formation_energy_with_spin_orbit_eV_per_atom": -1.243, "band_gap_with_spin_orbit_eV": 1.35, "least_direct_gap_with_spin_orbit_eV": 1.42, "dimensions_of_bonding": 3, "is_polar": false, "nearest_neighbours_Å": {"Rh–Br": 2.5, "Tl–Br": 3.03, "Cs–Br": 3.92}, "neighbours": {"Cs": "12 Br at 3.92 Å [CsBr₁₂ cuboctahedron]", "Tl": "6 Br at 3.03 Å [TlBr₆ octahedron]", "Rh": "6 Br at 2.50 Å [RhBr₆ octahedron]", "Br": "1 Rh at 2.50 Å, 1 Tl at 3.03 Å (Rh–Br–Tl 180°) and 4 Cs at 3.92 Å"}, "lowest_mixture_of_other_formulas": [{"formula": "Cs3Rh2Br9", "space_group": "P6_3/mmc", "share_of_atoms": 0.7, "formation_energy_eV_per_atom": -1.253, "structure_is_from": "Alexandria"}, {"formula": "TlBr", "space_group": "Pm-3m", "share_of_atoms": 0.2, "formation_energy_eV_per_atom": -0.954, "structure_is_from": "the Materials Project"}, {"formula": "CsBr", "space_group": "Pm-3m", "share_of_atoms": 0.1, "formation_energy_eV_per_atom": -2.06, "structure_is_from": "the Materials Project"}], "energy_above_that_mixture_meV_per_atom": 13}, "structure": {"cell": {"a": 11.058}, "sites": [["Cs", "8c", 0.25, 0.25, 0.25], ["Tl", "4a", 0, 0, 0], ["Rh", "4b", 0.5, 0.5, 0.5], ["Br", "24e", 0.2742, 0, 0]], "relaxed_in": "r²SCAN+rVV10", "before_relaxation": {"source": "a calculated one from the Alexandria database", "space_group": "Fm-3m", "cell": {"a": 11.307}, "sites": [["Cs", "8c", 0.25, 0.25, 0.25], ["Tl", "4a", 0, 0, 0], ["Rh", "4b", 0.5, 0.5, 0.5], ["Br", "24e", 0.2764, 0, 0]]}}, "notes_on_the_results": {"notes": ["Through its 6 Br, Tl shares corners with 6 Rh. Through its 6 Br, Rh shares corners with 6 Tl. That count leaves out Cs.", "No moments survive from a start with parallel spins.", "The band gap is indirect, from X to a point near k = (0.5, 0.5, 0.06). The least direct gap lies at L. Here k is in the reciprocal axes of the conventional cell."], "on_the_method": {"known_error": "On compounds with a large volume per atom in our tests, it missed measured formation enthalpies by 0.06 eV per atom and volumes by 1.7% on average. Its competing phases and elements may have used any of our builds. Put on one zero, their energies agreed within 0.13 meV per atom in nine of ten, but about one magnetic run in fifty ended in another state."}}, "run_times": {"relaxation_and_ground_state": ["The learned potential PET-MAD, first guess at the structure, which DFT may not use (10 atoms): 17 s on 4 vCPUs (Intel Xeon).", "Our DFT code, r²SCAN+rVV10 single point, 3 runs (10 atoms): from 6 s (16 k-points) to 7 s (5×5×5 k-mesh) on 4 vCPUs (Intel Xeon), summing to 20 s.", "Our DFT code, r²SCAN+rVV10 relaxation (10 atoms, 3×3×3 k-mesh, 5 steps): 9 s on 4 vCPUs (Intel Xeon).", "Our DFT code, r²SCAN+rVV10 single point with band energies, 2 runs (10 atoms, 3×3×3 k-mesh): 10 s (bands at 17 k-points) and 13 s (bands at 22 k-points) on 4 vCPUs (Intel Xeon).", "Our DFT code, r²SCAN+rVV10+SOC single point with band energies, 2 runs (10 atoms, 16 k-points): 6 s (bands at 7 k-points) and 10 s (with a search for the band edges over many further k-points) on 16 vCPUs (Intel Xeon).", "Together these used 8.9 vCPU-minutes."]}}